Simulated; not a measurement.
{"formula": "LaYCu2O4", "space_group": "P-3m1", "property": "Seebeck coefficient against doping and temperature", "of": {"carriers": "electrons"}, "method": {"name": "Boltzmann equation at a constant relaxation time, on HSE06's bands with spin–orbit coupling", "program": "The DFT code and BoltzTraP2 26.3.1", "known_error": "In our only tests with gaps over 1 eV in r²SCAN, on three oxides and TiCoSb, whose gaps reach 2.2 eV, it fell short of all 14 measured coefficients, typically by a third. Our tests had bands that were fitted to HSE06's levels at fewer k-points. Our checks add no k-points between the lines that a note describes, so a value can occasionally be off by several times what they show, above all where many bands cross near an edge, as in a supercell."}, "notes": ["Each mass is that of one parabolic band with as many electrons and the same conductivity or Seebeck coefficient.", "The values without an axis are for grains of all orientations side by side.", "While one sign of carrier conducts, the coefficient depends on how the relaxation time changes with energy, and not on its length. The second set of values has scattering in proportion to the density of states, which in doped crystals missed measurements by more, nearly always falling short, and sometimes had the wrong sign.", "The highest power factor is sought among the dopings of 10¹⁷ to 10²¹ per cm³ that give the coefficient the carriers' own sign, and leave the Fermi level within 0.5 eV of the gap.", "Doping only moves the Fermi level in the static crystal's bands, which is crude at 10²¹ per cm³. Phonon drag and polarons are left out, and whether the crystal can be so doped or so heated isn't calculated.", "The remaining notes are on the crystal's structure and ground state.", "r²SCAN binds monovalent Cu in oxides too weakly against divalent Cu and the metal, by about 0.1 eV for each Cu atom in our test against measurement. So it makes Cu₂O unstable against CuO and Cu, though the real one is stable.", "r²SCAN puts Cu's and Ag's filled d levels too high, so such a compound's gap is typically 0.8 to 1.5 eV too narrow, and can close."], "structure": {"cell": {"a": 3.696, "c": 11.311}, "sites": [["La", "1a", 0, 0, 0], ["Y", "1b", 0, 0, 0.5], ["Cu", "2d", "1/3", "2/3", 0.2571], ["O", "2d", "1/3", "2/3", 0.0979], ["O", "2d", "1/3", "2/3", 0.4162]], "relaxed_in": "r²SCAN", "starting_structure": "a calculated one from the Open Quantum Materials Database"}, "values": {"net_doping_per_cm3": [1e+18, 1e+19, 1e+20, 1e+21], "seebeck_coefficient_microvolt_per_K": {"300 K": [-585, -388, -199, -63], "600 K": [-677, -479, -284, -111], "900 K": [-726, -527, -330, -144]}, "seebeck_coefficient_with_scattering_by_density_of_states_microvolt_per_K": {"300 K": [-534, -337, -152, -20], "600 K": [-620, -422, -228, -64], "900 K": [-672, -473, -277, -100]}, "seebeck_coefficient_by_axis_microvolt_per_K": {"a": {"300 K": [-585, -388, -199, -64], "600 K": [-677, -479, -284, -112], "900 K": [-726, -528, -331, -145]}, "c": {"300 K": [-587, -390, -201, -61], "600 K": [-677, -479, -284, -109], "900 K": [-724, -526, -329, -142]}}, "conductivity_over_relaxation_time_1e18_per_ohm_m_s": {"300 K": [0.034, 0.34, 3.3, 28], "600 K": [0.03, 0.3, 2.9, 25], "900 K": [0.026, 0.26, 2.5, 22]}, "conductivity_over_relaxation_time_by_axis_1e18_per_ohm_m_s": {"a": {"300 K": [0.038, 0.38, 3.7, 31], "600 K": [0.033, 0.33, 3.3, 28], "900 K": [0.029, 0.29, 2.8, 25]}, "c": {"300 K": [0.026, 0.26, 2.5, 21], "600 K": [0.023, 0.23, 2.2, 19], "900 K": [0.019, 0.19, 1.9, 17]}}, "fermi_level_above_the_conduction_band_bottom_eV": {"300 K": [-0.11, -0.05, 0.02, 0.15], "600 K": [-0.28, -0.16, -0.04, 0.13], "900 K": [-0.48, -0.3, -0.12, 0.1]}, "conductivity_mass_in_electron_masses": {"300 K": [0.83, 0.83, 0.85, 1.0], "600 K": [0.94, 0.95, 0.96, 1.1], "900 K": [1.1, 1.1, 1.1, 1.3]}, "seebeck_mass_in_electron_masses": {"300 K": [2.0, 2.0, 2.1, 2.1], "600 K": [2.1, 2.1, 2.1, 2.0], "900 K": [2.0, 2.0, 2.0, 1.9]}, "highest_power_factor_over_relaxation_time_1e10_W_per_m_K2_s": {"300 K": 15, "600 K": 34, "900 K": 47}, "doping_at_that_power_factor_per_cm3": {"300 K": 3e+20, "600 K": 5e+20, "900 K": 7e+20}, "seebeck_coefficient_at_that_power_factor_microvolt_per_K": {"300 K": -134, "600 K": -158, "900 K": -173}, "gap_of_these_bands_eV": 3.84}, "ground_state": {"method": "r²SCAN", "program": "dft", "energy_above_hull_meV_per_atom": 55, "magnetic_order": "none"}, "notes_on_the_results": {"notes": ["HSE06's levels were calculated at every k-point. A rough fit to them, from r²SCAN's bands, served only to choose the first of those k-points.", "The bands have a gap of 3.84 eV. HSE06 places f bands only roughly, so these results would be unreliable if the narrow f bands of La lay near a band edge, which this calculation doesn't tell.", "Within 0.3 eV of their bottom, the conduction bands have minima at M (3 valleys). Valleys with a barrier of under 15 meV between them count as one. Where two bands cross, the interpolation can make the crossing look like a valley.", "The sums count the calculated bands' states within 1.2 eV of the band edges, with BoltzTraP2's limit on the Fermi function's argument (fd._FD_XMAX) set to 60. For the second set, our script finds the mean squared velocity at each energy in bins of 0.005 meV, on up to eight randomly shifted k-meshes.", "BoltzTraP2 interpolated the bands from 344 k-points that symmetry leaves distinct, and misses further points near the edges by about 1 meV. The crystal's lattice planes lie up to 11.3 Å apart, so each k-point near a band edge was put on a line of 16 across the zone, at right angles to those planes. As a check, the sums were repeated with lines of half as many, and with a Fourier series that is smoother from one line to the next, each time with other random shifts. That changes the given tables of Seebeck coefficients and conductivities by 1% or less, with a coefficient's size taken as at least 86 μV/K and at most 500."]}, "run_times": {"this_property": ["r²SCAN+SOC single point with band energies, 3 runs (8 atoms, 72 k-points): from 12 s (bands at 69 k-points) to 16 s (bands at 105 k-points) on 16 vCPUs (AMD EPYC), summing to 42 s.", "r²SCAN+SOC single point with band energies (8 atoms, 72 k-points, bands at 7 k-points): 15 s on 4 vCPUs (AMD EPYC).", "Gaussian-process model of a hybrid's correction to the bands, 4 runs: 1 to 2 s each on 4 vCPUs (Intel Xeon), summing to 6 s.", "HSE06+SOC single point with band energies, 3 runs (8 atoms, 36 k-points, light settings): from 51 s (bands at 17 k-points) to 64 s (bands at 22 k-points) on 16 vCPUs (AMD EPYC), summing to 2.8 min.", "HSE06+SOC single point with band energies, 2 runs (8 atoms, 36 k-points, light settings): 5.5 min (bands at 200 k-points) and 15 min (bands at 188 k-points) on 16 vCPUs (Intel Xeon).", "BoltzTraP2, band interpolation and Boltzmann transport, 3 runs (8 atoms, 8 bands): from 23 s (176 irreducible k-points) to 30 s (344 irreducible k-points) on 4 vCPUs (AMD EPYC), summing to 79 s.", "BoltzTraP2, band interpolation and search for valleys (8 atoms, 8 bands, 140 irreducible k-points): 4 s on 4 vCPUs (AMD EPYC).", "Together these used 6.6 vCPU-hours."]}}